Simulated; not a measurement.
{"formula": "CuMg3O4", "space_group": "Cmmm", "property": "electric field gradients and quadrupole couplings", "method": {"name": "r²SCAN+U (U = 3 eV on Cu)", "program": "dft", "known_error": "In our tests on 74 crystals, none a known magnet or with a U, 83 quadrupole couplings lay typically 10% from the measured ones, but small ones can be far off, and in four salts with nearly degenerate d orbitals Fe's Mössbauer splittings were mostly 1.6 to 3 times too large."}, "notes": ["The gradients are for atoms at rest. Vzz is the tensor's principal value of largest size. A coupling is the size of eQVzz/h, for the isotope's tabulated quadrupole moment Q (Stone, IAEA, INDC(NDS)-0833, 2021). A site's number counts its element's sites in the structure's order.", "The gradients are those of the magnetic state, whose order, uneven filling of the orbitals or slight distortion can give a site a gradient or an asymmetry that the structure's symmetry forbids. Where it makes a site's atoms differ, the largest is given. An NQR line leaves out the hyperfine field of that order, which would split it.", "The remaining notes are on the crystal's structure and ground state.", "In our tests on ten oxides and oxychlorides of divalent Cu, the gap in r²SCAN with a U missed measured ones by 0.4 eV on average, and was from 1.0 too narrow to 0.4 too wide.", "r²SCAN+U can choose the wrong magnetic order, or give one to a crystal that really has none."], "caution": "The crystal's structure or ground state is in some doubt; see the notes after the results.", "values": {"sites": {"Cu": {"Vzz_1e21_V_per_m2": 22.7, "asymmetry": 0.1, "Vzz_axis": "along b (towards a neighbouring O)", "isotope": "63Cu", "quadrupole_coupling_size_MHz": 121, "highest_NQR_line_MHz": 60.5}, "Mg1": {"Vzz_1e21_V_per_m2": 1.01, "asymmetry": 0.54, "isotope": "25Mg", "quadrupole_coupling_size_MHz": 4.84, "highest_NQR_line_MHz": 1.38}, "Mg2": {"Vzz_1e21_V_per_m2": -1.4, "asymmetry": 0.03, "isotope": "25Mg", "quadrupole_coupling_size_MHz": 6.74, "highest_NQR_line_MHz": 2.02}, "O1": {"Vzz_1e21_V_per_m2": -1.64, "asymmetry": 0.11, "isotope": "17O", "quadrupole_coupling_size_MHz": 1.01, "highest_NQR_line_MHz": 0.303}, "O2": {"Vzz_1e21_V_per_m2": 4.09, "asymmetry": 0.05, "isotope": "17O", "quadrupole_coupling_size_MHz": 2.53, "highest_NQR_line_MHz": 0.759}}}, "structure": {"cell": {"a": 6.064, "b": 8.175, "c": 3.021}, "sites": [["Cu", "2a", 0, 0, 0], ["Mg", "2b", 0.5, 0, 0], ["Mg", "4f", 0.25, 0.25, 0.5], ["O", "4h", 0.2665, 0, 0.5], ["O", "4i", 0, 0.2418, 0]], "relaxed_in": "r²SCAN+U (U = 3 eV on Cu)", "starting_structure": "a calculated one from the Alexandria database"}, "ground_state": {"method": "r²SCAN+U", "program": "dft", "energy_above_hull_meV_per_atom": 44, "magnetic_order": "antiferromagnetic"}, "notes_on_the_results": {"notes": ["By Löwdin's projections, Cu's d orbitals hold 9.29 electrons, and dxy + dx²−y² − (dxz + dyz)/2 − dz² is +0.68, with z along the axis of Vzz. These counts move charge from anions to cations, so they compare only between sites with like neighbours, and to about 0.03 electron. A positive imbalance makes Vzz more positive, but uneven p orbitals, which aren't counted, often outweigh it.", "The remaining notes are on the crystal's structure and ground state.", "The electrons with a U may settle in several states, and this is the lowest that a search found in this cell."]}, "run_times": {"this_property": ["r²SCAN+U single point with electric field gradients (16 atoms, 264 k-points, spin-polarised): 22 s on 16 vCPUs (AMD EPYC).", "r²SCAN+U single point (16 atoms, 264 k-points, spin-polarised): 26 s on 16 vCPUs (AMD EPYC).", "Together these used 13 vCPU-minutes."]}}